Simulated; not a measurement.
{"formula": "AuS", "space_group": "C2/m", "property": "band gap", "method": {"name": "HSE06, without phonons or spin–orbit coupling, but for the values that name the coupling", "program": "dft", "known_error": "In our tests on 27 semiconductors to which it gave under 1 eV, HSE06 missed the measured gap by 0.2 eV on average."}, "notes": ["HSE06's band edges were sought on its k-mesh, at points where the ground state's bands lie at or near their edges, and where its own levels pointed to a narrower gap. So a place that symmetry doesn't fix is usually taken from those bands, and is only rough.", "The change that spin–orbit coupling makes to the gap is from HSE06 made self-consistent with it.", "In our tests on 16 gaps under 4 eV, HSE06 with the coupling was 0.2 eV narrower than measured on average, and it can be 1 eV narrower in an ionic crystal.", "Coordinates of k are in the reciprocal axes of the conventional cell."], "structure": {"cell": {"a": 12.129, "b": 3.518, "c": 8.175, "beta": 103.91}, "sites": [["Au", "4i", 0.0397, 0, 0.297], ["Au", "4i", 0.3551, 0, 0.9861], ["S", "4i", 0.3277, 0, 0.6941], ["S", "4i", 0.4057, 0, 0.2791]], "relaxed_in": "r²SCAN+rVV10", "starting_structure": "a calculated one from the Alexandria database"}, "values": {"band_gap_eV": 0.6, "gap_type": "indirect", "valence_top_at": "zone-boundary point k = (0, 0, 0.5)", "conduction_bottom_at": "near k = (1.01, 0.29, −0.09)", "least_direct_gap_eV": 1.84, "least_direct_gap_at": "near k = (0.01, 0, −0.34)", "band_gap_with_spin_orbit_eV": 0.66, "least_direct_gap_with_spin_orbit_eV": 1.84}, "ground_state": {"method": "r²SCAN+rVV10", "program": "dft", "energy_above_hull_meV_per_atom": 6, "band_gap_eV": 0.13, "band_gap_with_spin_orbit_eV": 0.17, "magnetic_order": "none"}, "notes_on_the_results": {"notes": ["The remaining notes are on the crystal's structure and ground state.", "The crystal lies 6 meV per atom above another structure of this formula, one from our own calculations in space group C2/m too but with its atoms arranged differently."]}, "run_times": {"this_property": ["HSE06 single point with band energies, 2 runs (8 atoms): 10 s (25 k-points, bands at 3 k-points) and 25 s (108 k-points, bands at 4 k-points) on 16 vCPUs (AMD EPYC).", "HSE06+SOC single point with band energies (8 atoms, 25 k-points, bands at 3 k-points): 48 s on 16 vCPUs (AMD EPYC).", "Together these used 22 vCPU-minutes."]}}